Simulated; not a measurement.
{"formula": "Ti3Rh4Zn", "space_group": "R-3m", "property": "orbital make-up of the electronic states", "method": {"name": "r²SCAN, with Löwdin's projections of the states", "program": "our DFT code", "known_error": "In our tests on 61 crystals, our DFT code and VASP agreed within 0.05 eV on a centre and 1 point on a share nine times in ten, but another choice of orbitals often changes a share by 10 to 60% of itself, and typically moves a centre by 0.1 eV, or by 0.3 for an early metal's d and 0.7 for a metal's p."}, "notes": ["Our DFT code projects the states on free atoms' orbitals, made orthogonal by Löwdin's method, and our own script averages over energy, so counts and shares are approximate.", "A shell's centre is the mean energy of the middle 80% of its filled states, over all its element's atoms, and its marks are the means around their 10% and 90% points. Its count includes its share of the bonds, so a formally empty shell has one too.", "In our tests against measurement (in arXiv:1505.05245 and arXiv:2007.11150), r²SCAN put the d states of Zn and Cd 1.6 to 3.2 eV too high.", "Energies are from the Fermi level, and states are counted down to −12 eV, or −17 for Ti 3d and Zn 3d. A shell may have gaps between its marks, so its centre is a mean and needn't be a level. Weight in a distant band can pull a mark far out, and the centre too.", "Densities of states are of both spins, and are converged to about 5%, except beside narrow peaks and in dips. Those at the Fermi level are averaged over about 0.1 eV, so beside a steep edge they take in its tail.", "The rest of the states lies in shells that aren't named, such as most elements' outer s, or in no orbital, as between the atoms. Most metals' empty p shells aren't projected on, so their neighbours' counts and shares take in part of that weight."], "values": {"filled_shells": {"Ti 3d": {"electrons_per_atom": 2.8, "centre_eV": -3.11, "lower_mark_eV": -5.1, "upper_mark_eV": -0.6}, "Rh 4d": {"electrons_per_atom": 8.4, "centre_eV": -3.56, "lower_mark_eV": -5.1, "upper_mark_eV": -1.9}, "Zn 3d": {"electrons_per_atom": 10.0, "centre_eV": -7.59, "lower_mark_eV": -7.7, "upper_mark_eV": -7.0}}, "states_at_the_fermi_level_per_eV_per_atom": 1.15, "mean_states_per_eV_per_atom_in_ranges_from_the_fermi_level": {"−1.5 to 0 eV": 0.37, "−0.3 to 0 eV": 0.65, "0 to 0.3 eV": 1.41, "0 to 1.5 eV": 1.45}, "shares_at_the_fermi_level_percent": {"Ti 3d": 51, "Rh 4d": 38, "the rest": 11}, "states_at_the_fermi_level_per_eV_per_atom_of_its_element": {"Ti 3d": 1.58, "Rh 4d": 0.87, "Zn 3d": 0.012}}, "structure": {"cell": {"a": 4.327, "c": 21.258}, "sites": [["Ti", "3a", 0, 0, 0], ["Ti", "6c", 0, 0, 0.2451], ["Rh", "6c", 0, 0, 0.1216], ["Rh", "6c", 0, 0, 0.3719], ["Zn", "3b", 0, 0, 0.5]], "relaxed_in": "r²SCAN", "starting_structure": "a guess, made by putting other elements into a known structure and scaling its cell"}, "ground_state": {"method": "r²SCAN", "program": "our DFT code", "energy_above_hull_meV_per_atom": 27, "magnetic_order": "none"}, "notes_on_the_results": {"notes": ["Within 1.5 eV of the Fermi level the density of states, per eV and atom and averaged over about 0.1 eV, is highest (1.73) at +1.10 eV. Within 1.5 eV of the Fermi level it is lowest (0.13) at −0.75 eV."]}, "run_times": {"this_property": ["Our DFT code, r²SCAN single point with density of states (8 atoms, 10×10×10 k-mesh, 18×18×18 k-mesh for the density of states): 20 s on 16 vCPUs (AMD EPYC)."]}}